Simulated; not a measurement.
{"fragment": "CH3C", "formula": "C2H3", "face": "HfN(100)", "about": "Part of a network of reactions for the thermal atomic layer deposition of HfN on itself. The slab was cut from the crystal at rev-vdW-DF2's lattice (a = 4.529 Å), and is 6.9 Å thick, with its lowest 50% of atoms held and Hf and N outermost. In rev-vdW-DF2 it had the lowest surface energy of 6 endings with the film's own formula, of 6 low-index faces that aren't polar, each in its smallest cell. In rev-vdW-DF2's tests of this slab with Cl, CO and an adatom, a finer k-mesh than the energies' moved an energy of adsorption by up to 0.02 eV (1.1%), a wider cell (where the site was the same) by 0.01 eV (0.6%), and more held layers by 0.07 eV (3.0%), where the percentages are of those energies' mean size. Its low work function can bring the program's warning of density in the vacuum, but 7.5 Å more vacuum moved the energies of NH₃, NH₂ and Br by at most 0.001 eV (0.1% of their binding). Vibrations are taken on a rigid slab, so by the reduced mass the stretch of a bond to one of its N, other than H's, can be a quarter or more too low.", "method": "Plane-wave PAW DFT. rev-vdW-DF2 made the structures and vibrations, from starts that learned potentials proposed, and r²SCAN+rVV10, optB88-vdW and RPBE are single points on those structures. optB88-vdW is close kin to rev-vdW-DF2, so their agreement shows little, and RPBE has no dispersion, so it binds large fragments too weakly. A star marks what is adsorbed. Each fragment is alone in its cell on a clean face, where a film that grows is crowded and rough. Energies are electronic, with no zero-point energy unless they say so. The slab is Hf40N40, with its lowest 40 atoms held, in a cell of 1.03 nm² by 22.5 Å, with a dipole correction. Its k-mesh is 2×2 shifted for structures and 3×3 for energies, which are extrapolated from a Gaussian smearing of 0.2 eV. Each energy had a search for lower electronic states. rev-vdW-DF2's also tested for a magnet, and the other methods have spin only where it found one. Free molecules and solids were relaxed in rev-vdW-DF2 too, in cells and meshes of their own, and each method has one cutoff for them and the slab. Atoms count as bonded within 1.22 times the sum of their covalent radii plus 0.1 Å, and hollows of different stacking aren't told apart. Wavenumbers are with the slab held still, so by the reduced mass the stretch of a bond to one of its atoms is too low, by up to about half where that atom is much the lighter.", "search": "The learned potential PET-MAD relaxed 40 starts, which were made by docking it at random sites. It then tried 16 changes to the lowest. Another learned potential relaxed 96 more starts. DFT relaxed 4 of the proposed structures.", "known_errors": ["Against 9 binding energies of H, O and small molecules on Ru, Rh and Ir, derived from measurements, the mean absolute error was 0.33 eV (29% of the mean size) in rev-vdW-DF2, 0.49 (43%) in r²SCAN+rVV10, 0.33 (29%) in optB88-vdW and 0.29 (25%) in RPBE. In rev-vdW-DF2, all of them were too strong. RPBE's error is mostly that of NH₃ and two alkanes, which it binds too weakly or not at all. In rev-vdW-DF2, 7 differences between them of over 0.2 eV (0.61 on average) were 25% off, and 100% had the right sign. So rev-vdW-DF2 missed our pass mark (0.2 eV and 25%, with differences under 50% off and 85% right in sign). Trends between faces are barely tested. No measured case had a halogen, a precursor or a large ligand, or was on Mo or a compound.", "A random 75 early fragments were searched again, about three times as hard and from another seed. In rev-vdW-DF2 that found a state over 0.1 eV lower (3% of a mean formation energy) in 6 of them, by at most 0.8 eV. The larger ones among them had had about 50 to 65 starts on PET-MAD, where later ones have 112."], "formation_energy_eV": {"reaction": "2 CH4(g) → CH3C* + 2.5 H2(g)", "rev-vdW-DF2": 2.75, "r²SCAN+rVV10": 2.8, "optB88-vdW": 2.72, "RPBE": 3.47, "range": "0.75 eV, 26% of their mean size (0.08 eV without RPBE)", "signs": "agree"}, "in_rev-vdW-DF2": {"bonded": "C to 2 Hf and 1 N", "bonds_to_the_slab_Å": {"C1–N(s)": [1.5], "C1–Hf(s)": [2.27, 2.28]}, "own_bonds_Å": {"C1–C2": 1.52, "C2–H3": 1.12, "C2–H4": 1.12, "C2–H5": 1.1}, "bader_charge_e": -0.59, "bader_charges_e": {"C1": -0.48, "C2": 0.01, "H3": -0.07, "H4": -0.07, "H5": 0.01}, "work_function_eV": {"clean": 2.87, "with_it": 2.94}, "d_band_centre_of_the_bonded_atoms_when_clean_eV": 1.44, "largest_move_of_a_slab_atom_Å": 0.12, "wavenumbers_cm-1": "104 157 217 343 366 527 980 984 1074 1347 1384 1420 2745 2761 2979", "structure_Å": "C1 0.00 0.00 1.22; C2 -0.29 0.85 2.44; H3 0.34 1.77 2.52; H4 -1.35 1.20 2.52; H5 -0.10 0.28 3.36; Hf(s) 1.84 -0.44 -0.04; Hf(s) -1.22 -1.46 -0.04; N(s) -0.24 0.69 -0.09"}, "run_times": ["a search for a fragment's poses with the learned potential PET-MAD (85 atoms): 130 s on 16 vCPUs (Intel Xeon).", "relaxations with a learned potential, and not DFT (85 atoms): 14 s on one shared H100.", "rev-vdW-DF2 relaxation of a slab, 5 runs (80 to 85 atoms): 41 to 223 s each on 16 vCPUs (AMD EPYC).", "rev-vdW-DF2 single point on a slab, with a search for lower electronic states, 3 runs (80 to 85 atoms): 29 to 478 s each on 16 vCPUs (AMD EPYC).", "r²SCAN+rVV10 single point on a slab, with a search for lower electronic states, 2 runs (80 to 85 atoms): 342 to 399 s each on 16 vCPUs (Intel Xeon).", "optB88-vdW single point on a slab, with a search for lower electronic states, 2 runs (80 to 85 atoms): 122 to 164 s each on 16 vCPUs (Intel Xeon).", "RPBE single point on a slab, with a search for lower electronic states, 2 runs (80 to 85 atoms): 51 to 122 s each on 16 vCPUs (AMD EPYC).", "rev-vdW-DF2 force constants of an adsorbate by finite differences in the DFT code (85 atoms): 930 s on 16 vCPUs (Intel Xeon)."]}